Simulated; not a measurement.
{"fragment": "Ni(CH3C(O)CC(CH3)O)(acac)", "formula": "NiC10H13O4", "abbreviations": {"acac": "acetylacetonate, C5H7O2"}, "face": "NiAl(110)", "about": "Part of a network of reactions for the thermal atomic layer deposition of NiAl on itself. The slab was cut from the crystal at rev-vdW-DF2's lattice (a = 2.881 Å), and is 6.2 Å thick, with its lowest 50% of atoms held and Al and Ni outermost. In rev-vdW-DF2 it had the lowest surface energy of 8 endings of 5 low-index faces that aren't polar, each in its smallest cell, at chemical potentials midway between those of the film's equilibria with its two neighbouring solids. In rev-vdW-DF2's tests of this slab with Cl, CO and an adatom, a finer k-mesh than the energies' moved an energy of adsorption by up to 0.02 eV (1.2%), a wider cell (where the site was the same) by 0.01 eV (1.1%), and more held layers by 0.04 eV (2.9%), where the percentages are of those energies' mean size.", "method": "Plane-wave PAW DFT. rev-vdW-DF2 made the structures and vibrations, from starts that learned potentials proposed, and r²SCAN+rVV10, optB88-vdW and RPBE are single points on those structures. optB88-vdW is close kin to rev-vdW-DF2, so their agreement shows little, and RPBE has no dispersion, so it binds large fragments too weakly. A star marks what is adsorbed. Each fragment is alone in its cell on a clean face, where a film that grows is crowded and rough. Energies are electronic, with no zero-point energy unless they say so. The slab is Al56Ni56, with its lowest 56 atoms held, in a cell of 1.64 nm² by 25 Å, with a dipole correction. Its k-mesh is 2×2 shifted for structures and 3×3 for energies, which are extrapolated from a Gaussian smearing of 0.2 eV. Each energy had a search for lower electronic states. rev-vdW-DF2's also tested for a magnet, and the other methods have spin only where it found one. Free molecules and solids were relaxed in rev-vdW-DF2 too, in cells and meshes of their own, and each method has one cutoff for them and the slab. Atoms count as bonded within 1.22 times the sum of their covalent radii plus 0.1 Å, and hollows of different stacking aren't told apart. Wavenumbers are with the slab held still, so by the reduced mass the stretch of a bond to one of its atoms is too low, by up to about half where that atom is much the lighter.", "search": "The learned potential PET-MAD relaxed 112 starts, which were made by docking it at random sites. It then tried 96 changes to the lowest. Another learned potential relaxed 144 more starts. DFT relaxed 4 of the proposed structures.", "known_errors": ["Against 9 binding energies of H, O and small molecules on Ru, Rh and Ir, derived from measurements, the mean absolute error was 0.33 eV (29% of the mean size) in rev-vdW-DF2, 0.49 (43%) in r²SCAN+rVV10, 0.33 (29%) in optB88-vdW and 0.29 (25%) in RPBE. In rev-vdW-DF2, all of them were too strong. RPBE's error is mostly that of NH₃ and two alkanes, which it binds too weakly or not at all. In rev-vdW-DF2, 7 differences between them of over 0.2 eV (0.61 on average) were 25% off, and 100% had the right sign. So rev-vdW-DF2 missed our pass mark (0.2 eV and 25%, with differences under 50% off and 85% right in sign). Trends between faces are barely tested. No measured case had a halogen, a precursor or a large ligand, or was on Mo or a compound.", "In all 26 whole reactions that were checked against tabulated enthalpies (of metal halides, carbonyls and RuO₄), all four methods put the way from the gaseous precursor to the film too far uphill, by a mean 1.6 to 1.9 eV a molecule (47% to 57% of the mean size). Their spread doesn't show this error, and how it's shared among the steps is unknown.", "A random 75 early fragments were searched again, about three times as hard and from another seed. In rev-vdW-DF2 that found a state over 0.1 eV lower (3% of a mean formation energy) in 6 of them, by at most 0.8 eV. The larger ones among them had had about 50 to 65 starts on PET-MAD, where later ones have 112."], "first_starts_that_became_something_else_on_PET-MAD": {"Ni(cyclo[C(C(CH3)(O))C(CH3)OC(CH3)(CHC(CH3)(O))O])*": 1}, "formation_energy_eV": {"reaction": "Ni(solid) + 10 CH4(g) + 4 H2O(g) → Ni(CH3C(O)CC(CH3)O)(acac)* + 17.5 H2(g)", "rev-vdW-DF2": 8.78, "r²SCAN+rVV10": 10.0, "optB88-vdW": 8.25, "RPBE": 12.85, "range": "4.60 eV, 46% of their mean size (1.75 eV without RPBE)", "signs": "agree"}, "in_rev-vdW-DF2": {"bonded": "Ni to 2 Al and 2 Ni; O to 1 Al (×3); C to 1 Ni", "bonds_to_the_slab_Å": {"Ni1–Ni(s)": [2.38, 2.48], "Ni1–Al(s)": [2.4, 2.62], "O15–Al(s)": [1.91], "O21–Al(s)": [1.86], "C22–Ni(s)": [1.99], "O28–Al(s)": [1.85]}, "own_bonds_Å": {"C2–C6": 1.5, "Ni1–O7": 1.91, "C6–O7": 1.27, "C6–C8": 1.43, "C8–C10": 1.39, "C10–C11": 1.49, "Ni1–O15": 2.15, "C10–O15": 1.32, "C16–C20": 1.5, "C20–O21": 1.3, "Ni1–C22": 2.05, "C20–C22": 1.44, "C22–C23": 1.42, "C23–C24": 1.51, "C23–O28": 1.29}, "bader_charge_e": -2.12, "bader_charges_e": {"Ni1": 0.03, "C2": 0.01, "C6": 0.81, "O7": -1.13, "C8": -0.06, "C10": 0.65, "C11": 0.0, "O15": -1.31, "C16": 0.03, "C20": 0.67, "O21": -1.31, "C22": -0.3, "C23": 0.72, "C24": 0.02, "O28": -1.3}, "work_function_eV": {"clean": 4.87, "with_it": 3.83}, "d_band_centre_of_the_bonded_atoms_when_clean_eV": -1.54, "largest_move_of_a_slab_atom_Å": 0.36, "poses_and_their_eV_above_it_on_the_structures_mesh": [["Ni to 2 Al and 2 Ni; O to 1 Al (×3); C to 1 Ni", 0.0], ["Ni to 2 Al and 2 Ni; O to 1 Al (×2); C to 1 Al and 1 Ni; O to 1 Al and 1 Ni", 0.17]], "structure_Å": "Ni1 0.00 0.00 1.56; C2 2.95 1.56 4.10; H3 2.93 2.19 5.00; H4 3.36 0.57 4.34; H5 3.63 2.04 3.37; C6 1.61 1.42 3.45; O7 1.41 0.35 2.80; C8 0.68 2.50 3.59; H9 0.96 3.28 4.29; C10 -0.55 2.66 2.96; C11 -1.43 3.82 3.28; H12 -1.52 4.46 2.38; H13 -2.45 3.46 3.50; H14 -1.05 4.42 4.11; O15 -1.01 1.83 2.05; C16 -0.43 -2.18 3.92; H17 -1.03 -2.87 4.53; H18 -0.40 -1.20 4.40; H19 0.59 -2.58 3.88; C20 -0.96 -2.15 2.51; O21 -0.73 -3.24 1.85; C22 -1.70 -1.10 1.88; C23 -2.71 -0.40 2.60; C24 -2.90 -0.41 4.10; H25 -2.87 -1.42 4.51; H26 -2.12 0.18 4.59; H27 -3.88 0.04 4.32; O28 -3.59 0.32 1.98; Al(s) -1.19 1.87 0.15; Al(s) 1.15 -1.42 0.00; Ni(s) 1.28 1.15 -0.23; Ni(s) -1.51 -0.82 -0.08; Al(s) -1.23 -3.28 0.06; Al(s) -3.70 0.26 0.13"}, "run_times": ["a search for a fragment's poses with the learned potential PET-MAD (140 atoms): 1,138 s on 16 vCPUs (AMD EPYC).", "relaxations with a learned potential, and not DFT (140 atoms): 46 s on one shared H100.", "rev-vdW-DF2 relaxation of a slab, 5 runs (112 to 140 atoms): 39 to 532 s each on 16 vCPUs (AMD EPYC).", "rev-vdW-DF2 single point on a slab, with a search for lower electronic states, 3 runs (112 to 140 atoms): 30 to 456 s each on 16 vCPUs (AMD EPYC).", "r²SCAN+rVV10 single point on a slab, with a search for lower electronic states, 2 runs (112 to 140 atoms): 181 to 310 s each on 16 vCPUs (AMD EPYC).", "optB88-vdW single point on a slab, with a search for lower electronic states, 2 runs (112 to 140 atoms): 49 to 102 s each on 16 vCPUs (AMD EPYC).", "RPBE single point on a slab, with a search for lower electronic states, 2 runs (112 to 140 atoms): 39 to 94 s each on 16 vCPUs (AMD EPYC).", "rev-vdW-DF2 force constants of an adsorbate by finite differences in the DFT code, 5 runs (140 atoms): 1,008 to 1,542 s each on 16 vCPUs (AMD EPYC)."]}